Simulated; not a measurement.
{"material": "amorphous Ca₀.₈Si₀.₂O₁.₂ on GaN", "family": "amorphous insulators on GaN and silicon carbide", "design": {"channel": "GaN", "host": "Ca", "guest": "Si", "share": 0.2, "nitrogen": 0}, "what": "one periodic stack of amorphous Ca₀.₈Si₀.₂O₁.₂ and GaN(0001), with two interfaces", "formula": "Ca44Ga120H18N120O75Si11", "method": "Quenched from the melt with the learned potential PET-MAD, and partly relaxed in r²SCAN with the channel's inner planes held. The barriers use this stack's line-up, HSE06 edges for the channel, and dielectric-dependent PBE0 edges for the vibrating glass. The channel is two mirrored halves, whose backs are capped with hydrogen and face each other across a gap.", "check_against_measurements": {"summary": "Barriers for holes were compared with 18 photoemission values from three groups, mostly of simple oxides on GaN. A change of insulator within one group's values was 0.63 eV off, against 1.03 eV for predicting no change, but among the metal oxides alone it was hardly better than predicting no change. Barriers for electrons failed the same check (1.6 eV off, no better than no change), and oxynitrides, the interface's own dipole and the other properties are unchecked.", "properties": {"barrier for holes": {"bar": "missed, with an error in a change of 0.63 eV, where 0.5 was allowed and predicting no change gives 1.03", "least_change_taken_as_resolved": "0.65 eV"}}, "failed": {"barrier for electrons": "an error in a change of 1.63 eV, against a bar of 0.50 and 1.60 for predicting no change"}}, "known_limit": "Against 12 measured cases on GaN and SiC, ten of this method's conduction edges were within about 0.8 eV, as often high as low. MgO's was about 3 eV too low, and that of an oxide of Al and Ti 1.5 eV too high. So a change in the barrier for electrons between insulators was no better than predicting none.", "caveats": ["By our own rule, a cell is partly crystallised if its cations' strongest Bragg peak is over half a perfect crystal's. Glassy ones have 0.15 to 0.4 of it, and some lie between.", "The hybrid's gaps of these glasses can miss those of real films by about 2 eV either way. Silica's is 9.9 eV against a measured 8.9 (Afanas'ev and Stesmans, 2000), and MgO's barriers on GaN are 2.3 eV for holes and 0.1 for electrons, against a measured 1.2 and 2.8 (Supardan and colleagues, 2019)."], "quench_ps": 13.8, "partly_crystallised": false, "strongest_bragg_peak_of_the_cations": 0.247, "barriers_ev": {"electrons": 2.011, "holes": 0.747}, "r2scan_gap_at_one_k_point_ev": 1.57, "largest_force_left_ev_angstrom": 0.125, "structure_from_learned_potential": {"lattice_angstrom": [[9.567, 5.524, 0.0], [-9.567, 5.524, 0.0], [0.0, 0.0, 50.232]], "sites_fractional": [["Ga", 0.0032, 0.501, 0.559], ["Ga", 0.1541, 0.823, 0.5617], ["Ga", 0.0072, 0.0082, 0.5616], ["Ga", 0.1693, 0.3336, 0.5518], ["Ga", 0.3371, 0.6785, 0.5593], ["Ga", 0.3461, 0.1671, 0.5609], ["Ga", 0.4949, 0.4959, 0.5611], ["Ga", 0.6755, 0.8318, 0.5588], ["Ga", 0.507, 0.0049, 0.55], ["Ga", 0.6783, 0.3586, 0.5575], ["Ga", 0.8148, 0.6472, 0.5567], ["Ga", 0.8306, 0.1601, 0.5615], ["N", 0.1679, 0.6685, 0.5459], ["N", 0.3299, 0.9926, 0.5469], ["N", 0.1792, 0.1692, 0.5459], ["N", 0.3332, 0.5071, 0.546], ["N", 0.5098, 0.838, 0.545], ["N", 0.5016, 0.3349, 0.5457], ["N", 0.6567, 0.6585, 0.5447], ["N", 0.8387, 0.0018, 0.546], ["N", 0.6718, 0.1792, 0.5468], ["N", 0.846, 0.5028, 0.5423], ["N", 0.9903, 0.8289, 0.5485], ["N", 0.9981, 0.3285, 0.5467], ["Ga", 0.1665, 0.6671, 0.5074], ["Ga", 0.3299, 0.9986, 0.5068], ["Ga", 0.1678, 0.1648, 0.5067], ["Ga", 0.3358, 0.5028, 0.5067], ["Ga", 0.5013, 0.8313, 0.506], ["Ga", 0.4997, 0.3338, 0.5072], ["Ga", 0.6651, 0.6653, 0.5066], ["Ga", 0.8344, 0.0002, 0.5076], ["Ga", 0.6706, 0.1714, 0.5065], ["Ga", 0.8351, 0.5007, 0.5051], ["Ga", 0.9984, 0.8326, 0.5083], ["Ga", 0.9979, 0.333, 0.5068], ["N", 0.0, 0.5, 0.4941], ["N", 0.1667, 0.8333, 0.4941], ["N", 0.0, 0.0, 0.4941], ["N", 0.1667, 0.3333, 0.4941], ["N", 0.3333, 0.6667, 0.4941], ["N", 0.3333, 0.1667, 0.4941], ["N", 0.5, 0.5, 0.4941], ["N", 0.6667, 0.8333, 0.4941], ["N", 0.5, 0.0, 0.4941], ["N", 0.6667, 0.3333, 0.4941], ["N", 0.8333, 0.6667, 0.4941], ["N", 0.8333, 0.1667, 0.4941], ["Ga", 0.0, 0.5, 0.4551], ["Ga", 0.1667, 0.8333, 0.4551], ["Ga", 0.0, 0.0, 0.4551], ["Ga", 0.1667, 0.3333, 0.4551], ["Ga", 0.3333, 0.6667, 0.4551], ["Ga", 0.3333, 0.1667, 0.4551], ["Ga", 0.5, 0.5, 0.4551], ["Ga", 0.6667, 0.8333, 0.4551], ["Ga", 0.5, 0.0, 0.4551], ["Ga", 0.6667, 0.3333, 0.4551], ["Ga", 0.8333, 0.6667, 0.4551], ["Ga", 0.8333, 0.1667, 0.4551], ["N", 0.1667, 0.6667, 0.4424], ["N", 0.3333, 1.0, 0.4424], ["N", 0.1667, 0.1667, 0.4424], ["N", 0.3333, 0.5, 0.4424], ["N", 0.5, 0.8333, 0.4424], ["N", 0.5, 0.3333, 0.4424], ["N", 0.6667, 0.6667, 0.4424], ["N", 0.8333, 1.0, 0.4424], ["N", 0.6667, 0.1667, 0.4424], ["N", 0.8333, 0.5, 0.4424], ["N", 0.0, 0.8333, 0.4424], ["N", 1.0, 0.3333, 0.4424], ["Ga", 0.1667, 0.6667, 0.4034], ["Ga", 0.3333, 1.0, 0.4034], ["Ga", 0.1667, 0.1667, 0.4034], ["Ga", 0.3333, 0.5, 0.4034], ["Ga", 0.5, 0.8333, 0.4034], ["Ga", 0.5, 0.3333, 0.4034], ["Ga", 0.6667, 0.6667, 0.4034], ["Ga", 0.8333, 1.0, 0.4034], ["Ga", 0.6667, 0.1667, 0.4034], ["Ga", 0.8333, 0.5, 0.4034], ["Ga", 0.0, 0.8333, 0.4034], ["Ga", 1.0, 0.3333, 0.4034], ["N", 0.0, 0.5, 0.3907], ["N", 0.1667, 0.8333, 0.3907], ["N", 0.0, 0.0, 0.3907], ["N", 0.1667, 0.3333, 0.3907], ["N", 0.3333, 0.6667, 0.3907], ["N", 0.3333, 0.1667, 0.3907], ["N", 0.5, 0.5, 0.3907], ["N", 0.6667, 0.8333, 0.3907], ["N", 0.5, 0.0, 0.3907], ["N", 0.6667, 0.3333, 0.3907], ["N", 0.8333, 0.6667, 0.3907], ["N", 0.8333, 0.1667, 0.3907], ["Ga", 0.0, 0.5, 0.3517], ["Ga", 0.1667, 0.8333, 0.3517], ["Ga", 0.0, 0.0, 0.3517], ["Ga", 0.1667, 0.3333, 0.3517], ["Ga", 0.3333, 0.6667, 0.3517], ["Ga", 0.3333, 0.1667, 0.3517], ["Ga", 0.5, 0.5, 0.3517], ["Ga", 0.6667, 0.8333, 0.3517], ["Ga", 0.5, 0.0, 0.3517], ["Ga", 0.6667, 0.3333, 0.3517], ["Ga", 0.8333, 0.6667, 0.3517], ["Ga", 0.8333, 0.1667, 0.3517], ["N", 0.1667, 0.6667, 0.339], ["N", 0.3333, 1.0, 0.339], ["N", 0.1667, 0.1667, 0.339], ["N", 0.3333, 0.5, 0.339], ["N", 0.5, 0.8333, 0.339], ["N", 0.5, 0.3333, 0.339], ["N", 0.6667, 0.6667, 0.339], ["N", 0.8333, 1.0, 0.339], ["N", 0.6667, 0.1667, 0.339], ["N", 0.8333, 0.5, 0.339], ["N", 0.0, 0.8333, 0.339], ["N", 1.0, 0.3333, 0.339], ["H", 0.3333, 1.0, 0.3187], ["H", 0.1667, 0.1667, 0.3187], ["H", 0.3333, 0.5, 0.3187], ["H", 0.5, 0.8333, 0.3187], ["H", 0.6667, 0.6667, 0.3187], ["H", 0.6667, 0.1667, 0.3187], ["H", 0.8333, 0.5, 0.3187], ["H", 0.0, 0.8333, 0.3187], ["H", 1.0, 0.3333, 0.3187], ["Ga", 0.9947, 0.492, 0.0002], ["Ga", 0.1675, 0.8392, 0.9988], ["Ga", 0.0007, 0.0022, 0.9976], ["Ga", 0.1639, 0.3282, 0.0025], ["Ga", 0.3301, 0.664, 0.007], ["Ga", 0.3357, 0.1687, 0.9983], ["Ga", 0.4938, 0.4983, 0.9977], ["Ga", 0.6689, 0.8305, 0.0057], ["Ga", 0.5018, 0.0051, 0.9955], ["Ga", 0.6647, 0.3334, 0.9989], ["Ga", 0.8405, 0.6629, 0.9984], ["Ga", 0.8288, 0.1653, 0.0006], ["N", 0.1628, 0.6653, 0.0119], ["N", 0.3371, 0.0007, 0.012], ["N", 0.1661, 0.1631, 0.013], ["N", 0.3305, 0.498, 0.0138], ["N", 0.5001, 0.8331, 0.0114], ["N", 0.4992, 0.3373, 0.0125], ["N", 0.6682, 0.6629, 0.0116], ["N", 0.8316, 0.0001, 0.0129], ["N", 0.6636, 0.1645, 0.0125], ["N", 0.8342, 0.4971, 0.0133], ["N", 0.9995, 0.8349, 0.0123], ["N", 0.9967, 0.329, 0.0141], ["Ga", 0.1635, 0.6667, 0.052], ["Ga", 0.3343, 0.0008, 0.0506], ["Ga", 0.167, 0.1649, 0.0515], ["Ga", 0.3336, 0.4979, 0.0527], ["Ga", 0.5008, 0.8362, 0.0524], ["Ga", 0.4998, 0.3332, 0.0509], ["Ga", 0.6671, 0.6638, 0.0515], ["Ga", 0.8357, 0.0021, 0.0521], ["Ga", 0.6659, 0.1667, 0.051], ["Ga", 0.8327, 0.4991, 0.0516], ["Ga", 0.9998, 0.8338, 0.0509], ["Ga", 0.9993, 0.333, 0.0522], ["N", 0.0, 0.5, 0.0644], ["N", 0.1667, 0.8333, 0.0644], ["N", 0.0, 0.0, 0.0644], ["N", 0.1667, 0.3333, 0.0644], ["N", 0.3333, 0.6667, 0.0644], ["N", 0.3333, 0.1667, 0.0644], ["N", 0.5, 0.5, 0.0644], ["N", 0.6667, 0.8333, 0.0644], ["N", 0.5, 0.0, 0.0644], ["N", 0.6667, 0.3333, 0.0644], ["N", 0.8333, 0.6667, 0.0644], ["N", 0.8333, 0.1667, 0.0644], ["Ga", 0.0, 0.5, 0.1034], ["Ga", 0.1667, 0.8333, 0.1034], ["Ga", 0.0, 0.0, 0.1034], ["Ga", 0.1667, 0.3333, 0.1034], ["Ga", 0.3333, 0.6667, 0.1034], ["Ga", 0.3333, 0.1667, 0.1034], ["Ga", 0.5, 0.5, 0.1034], ["Ga", 0.6667, 0.8333, 0.1034], ["Ga", 0.5, 0.0, 0.1034], ["Ga", 0.6667, 0.3333, 0.1034], ["Ga", 0.8333, 0.6667, 0.1034], ["Ga", 0.8333, 0.1667, 0.1034], ["N", 0.1667, 0.6667, 0.1162], ["N", 0.3333, 1.0, 0.1162], ["N", 0.1667, 0.1667, 0.1162], ["N", 0.3333, 0.5, 0.1162], ["N", 0.5, 0.8333, 0.1162], ["N", 0.5, 0.3333, 0.1162], ["N", 0.6667, 0.6667, 0.1162], ["N", 0.8333, 1.0, 0.1162], ["N", 0.6667, 0.1667, 0.1162], ["N", 0.8333, 0.5, 0.1162], ["N", 0.0, 0.8333, 0.1162], ["N", 1.0, 0.3333, 0.1162], ["Ga", 0.1667, 0.6667, 0.1551], ["Ga", 0.3333, 1.0, 0.1551], ["Ga", 0.1667, 0.1667, 0.1551], ["Ga", 0.3333, 0.5, 0.1551], ["Ga", 0.5, 0.8333, 0.1551], ["Ga", 0.5, 0.3333, 0.1551], ["Ga", 0.6667, 0.6667, 0.1551], ["Ga", 0.8333, 1.0, 0.1551], ["Ga", 0.6667, 0.1667, 0.1551], ["Ga", 0.8333, 0.5, 0.1551], ["Ga", 0.0, 0.8333, 0.1551], ["Ga", 1.0, 0.3333, 0.1551], ["N", 0.0, 0.5, 0.1679], ["N", 0.1667, 0.8333, 0.1679], ["N", 0.0, 0.0, 0.1679], ["N", 0.1667, 0.3333, 0.1679], ["N", 0.3333, 0.6667, 0.1679], ["N", 0.3333, 0.1667, 0.1679], ["N", 0.5, 0.5, 0.1679], ["N", 0.6667, 0.8333, 0.1679], ["N", 0.5, 0.0, 0.1679], ["N", 0.6667, 0.3333, 0.1679], ["N", 0.8333, 0.6667, 0.1679], ["N", 0.8333, 0.1667, 0.1679], ["Ga", 0.0, 0.5, 0.2068], ["Ga", 0.1667, 0.8333, 0.2068], ["Ga", 0.0, 0.0, 0.2068], ["Ga", 0.1667, 0.3333, 0.2068], ["Ga", 0.3333, 0.6667, 0.2068], ["Ga", 0.3333, 0.1667, 0.2068], ["Ga", 0.5, 0.5, 0.2068], ["Ga", 0.6667, 0.8333, 0.2068], ["Ga", 0.5, 0.0, 0.2068], ["Ga", 0.6667, 0.3333, 0.2068], ["Ga", 0.8333, 0.6667, 0.2068], ["Ga", 0.8333, 0.1667, 0.2068], ["N", 0.1667, 0.6667, 0.2196], ["N", 0.3333, 1.0, 0.2196], ["N", 0.1667, 0.1667, 0.2196], ["N", 0.3333, 0.5, 0.2196], ["N", 0.5, 0.8333, 0.2196], ["N", 0.5, 0.3333, 0.2196], ["N", 0.6667, 0.6667, 0.2196], ["N", 0.8333, 1.0, 0.2196], ["N", 0.6667, 0.1667, 0.2196], ["N", 0.8333, 0.5, 0.2196], ["N", 0.0, 0.8333, 0.2196], ["N", 1.0, 0.3333, 0.2196], ["H", 0.3333, 1.0, 0.2399], ["H", 0.1667, 0.1667, 0.2399], ["H", 0.3333, 0.5, 0.2399], ["H", 0.5, 0.8333, 0.2399], ["H", 0.6667, 0.6667, 0.2399], ["H", 0.6667, 0.1667, 0.2399], ["H", 0.8333, 0.5, 0.2399], ["H", 0.0, 0.8333, 0.2399], ["H", 1.0, 0.3333, 0.2399], ["Si", 0.6078, 0.9729, 0.8751], ["Si", 0.4446, 0.8078, 0.6638], ["O", 0.0641, 0.4854, 0.7015], ["O", 0.6083, 0.865, 0.654], ["O", 0.3607, 0.7303, 0.5943], ["O", 0.4224, 0.8044, 0.6955], ["Ca", 0.2512, 0.3491, 0.7341], ["O", 0.4578, 0.464, 0.9074], ["O", 0.8025, 0.4882, 0.7308], ["O", 0.6673, 0.3397, 0.9636], ["Ca", 0.0899, 0.4453, 0.8885], ["O", 0.8653, 0.3525, 0.8715], ["O", 0.0169, 0.6299, 0.6505], ["O", 0.1355, 0.8991, 0.7024], ["O", 0.1438, 0.3243, 0.9662], ["O", 0.851, 0.1864, 0.9633], ["O", 0.0461, 0.0723, 0.5955], ["Ca", 0.8125, 0.7964, 0.7981], ["Si", 0.0441, 0.9198, 0.8365], ["Ca", 0.8467, 0.4718, 0.6776], ["O", 0.8963, 0.8243, 0.6437], ["O", 0.1146, 0.6263, 0.8592], ["O", 0.7221, 0.5071, 0.5855], ["Si", 0.4913, 0.3605, 0.6782], ["Ca", 0.4751, 0.662, 0.9271], ["O", 0.4781, 0.0913, 0.7434], ["O", 0.1065, 0.9021, 0.8083], ["Ca", 0.4016, 0.5408, 0.7901], ["O", 0.6846, 0.275, 0.7784], ["Ca", 0.8904, 0.5646, 0.8596], ["O", 0.9165, 0.5177, 0.7833], ["Ca", 0.2491, 0.2353, 0.8518], ["O", 0.0785, 0.26, 0.7014], ["O", 0.9734, 0.9414, 0.8983], ["Ca", 0.3688, 0.9467, 0.6077], ["Ca", 0.7198, 0.7471, 0.6719], ["O", 0.3562, 0.6479, 0.652], ["O", 0.8949, 0.2981, 0.8088], ["O", 0.7627, 0.0119, 0.8855], ["Si", 0.8829, 0.5874, 0.7567], ["Ca", 0.4988, 0.6686, 0.6158], ["Si", 0.5528, 0.4247, 0.8889], ["Si", 0.005, 0.3173, 0.9536], ["O", 0.4022, 0.3197, 0.6503], ["Si", 0.4643, 0.9619, 0.7617], ["O", 0.3949, 0.9145, 0.6503], ["Ca", 0.9444, 0.8709, 0.734], ["O", 0.6418, 0.5083, 0.6756], ["Ca", 0.8552, 0.0253, 0.9273], ["Ca", 0.8312, 0.127, 0.7736], ["Ca", 0.1305, 0.1052, 0.7894], ["O", 0.7142, 0.776, 0.9248], ["O", 0.6132, 0.9643, 0.7611], ["Ca", 0.2889, 0.7868, 0.8823], ["O", 0.1443, 0.8458, 0.908], ["O", 0.1613, 0.9664, 0.8609], ["Ca", 0.1018, 0.6562, 0.9386], ["O", 0.4748, 0.3249, 0.8632], ["Ca", 0.6524, 0.5072, 0.9427], ["O", 0.5165, 0.0071, 0.9596], ["Ca", 0.1856, 0.725, 0.7156], ["Ca", 0.7539, 0.7949, 0.8802], ["Ca", 0.9026, 0.3181, 0.6216], ["Ca", 0.1119, 0.4879, 0.8273], ["Ca", 0.2849, 0.2951, 0.936], ["O", 0.9734, 0.0036, 0.9624], ["O", 0.2894, 0.65, 0.8046], ["Ca", 0.4945, 0.8281, 0.8216], ["O", 0.5078, 0.8058, 0.8698], ["Ca", 0.335, 0.0111, 0.9383], ["O", 0.6361, 0.0484, 0.8455], ["Ca", 0.6355, 0.2407, 0.8651], ["Ca", 0.6187, 0.1304, 0.6671], ["Ca", 0.1727, 0.6049, 0.6235], ["Ca", 0.3204, 0.1004, 0.7168], ["Ca", 0.5311, 0.7773, 0.7316], ["O", 0.0084, 0.4615, 0.9633], ["O", 0.1673, 0.839, 0.9629], ["O", 0.1302, 0.3422, 0.8548], ["O", 0.5921, 0.6899, 0.8127], ["Ca", 0.8443, 0.9696, 0.6185], ["O", 0.622, 0.3512, 0.9067], ["O", 0.3955, 0.3809, 0.7006], ["O", 0.7812, 0.6484, 0.7651], ["O", 0.7169, 0.314, 0.6413], ["Ca", 0.1007, 0.856, 0.6596], ["O", 0.4726, 0.5181, 0.9624], ["Ca", 0.4476, 0.2009, 0.783], ["O", 0.4141, 0.9751, 0.7916], ["O", 0.3672, 0.325, 0.8087], ["Si", 0.1305, 0.9721, 0.8935], ["O", 0.8971, 0.7795, 0.8427], ["O", 0.8205, 0.2544, 0.6928], ["O", 0.4359, 0.4592, 0.5959], ["O", 0.3368, 0.1751, 0.9627], ["O", 0.2585, 0.6375, 0.915], ["O", 0.7385, 0.4167, 0.8245], ["O", 0.8562, 0.6422, 0.963], ["O", 0.1278, 0.3724, 0.6325], ["Ca", 0.7016, 0.2549, 0.7329], ["Si", 0.8036, 0.3712, 0.7998], ["Ca", 0.6693, 0.2012, 0.9347], ["O", 0.145, 0.8171, 0.5984], ["Ca", 0.9536, 0.8304, 0.9402], ["O", 0.3902, 0.1619, 0.5962], ["O", 0.0065, 0.2866, 0.9225], ["O", 0.0245, 0.0568, 0.8323], ["O", 0.6814, 0.5635, 0.8742], ["O", 0.2474, 0.121, 0.9048], ["Ca", 0.1918, 0.7702, 0.7866], ["Ca", 0.5658, 0.3576, 0.6178], ["Ca", 0.5803, 0.4912, 0.831], ["O", 0.3432, 0.8136, 0.7495], ["Si", 0.9726, 0.3168, 0.7092], ["O", 0.9883, 0.5023, 0.5947], ["O", 0.9224, 0.9872, 0.7709], ["O", 0.0352, 0.7178, 0.7492], ["O", 0.5327, 0.0355, 0.8945], ["O", 0.7967, 0.1312, 0.5967], ["Ca", 0.8958, 0.1804, 0.8512], ["O", 0.6931, 0.8003, 0.5934], ["O", 0.2695, 0.1796, 0.7537], ["Ca", 0.228, 0.4277, 0.6723], ["O", 0.7275, 0.7704, 0.7149], ["Ca", 0.9173, 0.6614, 0.6148], ["Ca", 0.2379, 0.2631, 0.6152], ["Ca", 0.6211, 0.549, 0.7284], ["O", 0.5219, 0.2385, 0.6901], ["O", 0.4361, 0.5549, 0.7469], ["O", 0.9239, 0.2783, 0.7402]]}, "structure_after_r2scan": {"lattice_angstrom": [[9.567, 5.524, 0.0], [-9.567, 5.524, 0.0], [0.0, 0.0, 50.232]], "sites_fractional": [["Ga", 0.0018, 0.5006, 0.5592], ["Ga", 0.1527, 0.8221, 0.5618], ["Ga", 0.0057, 0.0078, 0.5619], ["Ga", 0.1686, 0.3336, 0.5523], ["Ga", 0.336, 0.6777, 0.5594], ["Ga", 0.3447, 0.1669, 0.561], ["Ga", 0.494, 0.4956, 0.561], ["Ga", 0.6743, 0.8311, 0.5589], ["Ga", 0.506, 0.0041, 0.5504], ["Ga", 0.6771, 0.3574, 0.5575], ["Ga", 0.8137, 0.6469, 0.5571], ["Ga", 0.8298, 0.1596, 0.5618], ["N", 0.1668, 0.668, 0.5459], ["N", 0.3291, 0.9923, 0.5471], ["N", 0.1777, 0.1689, 0.5461], ["N", 0.3323, 0.5068, 0.5459], ["N", 0.5089, 0.8377, 0.545], ["N", 0.5008, 0.3343, 0.5457], ["N", 0.6564, 0.6583, 0.5447], ["N", 0.8375, 0.0014, 0.5461], ["N", 0.6707, 0.1784, 0.5469], ["N", 0.8446, 0.5028, 0.5424], ["N", 0.9892, 0.8285, 0.5486], ["N", 0.9974, 0.3285, 0.5468], ["Ga", 0.1663, 0.667, 0.5075], ["Ga", 0.3297, 0.9985, 0.507], ["Ga", 0.1678, 0.165, 0.5069], ["Ga", 0.3354, 0.5027, 0.5068], ["Ga", 0.5014, 0.8314, 0.5062], ["Ga", 0.4997, 0.3339, 0.5073], ["Ga", 0.665, 0.6653, 0.5067], ["Ga", 0.8343, 0.0002, 0.5078], ["Ga", 0.6704, 0.1714, 0.5068], ["Ga", 0.8351, 0.5008, 0.5053], ["Ga", 0.9979, 0.8325, 0.5085], ["Ga", 0.9979, 0.333, 0.5071], ["N", 0.0, 0.5, 0.4941], ["N", 0.1667, 0.8333, 0.4941], ["N", 0.0, 0.0, 0.4941], ["N", 0.1667, 0.3333, 0.4941], ["N", 0.3333, 0.6667, 0.4941], ["N", 0.3333, 0.1667, 0.4941], ["N", 0.5, 0.5, 0.4941], ["N", 0.6667, 0.8333, 0.4941], ["N", 0.5, 0.0, 0.4941], ["N", 0.6667, 0.3333, 0.4941], ["N", 0.8333, 0.6667, 0.4941], ["N", 0.8333, 0.1667, 0.4941], ["Ga", 0.0, 0.5, 0.4551], ["Ga", 0.1667, 0.8333, 0.4551], ["Ga", 0.0, 0.0, 0.4551], ["Ga", 0.1667, 0.3333, 0.4551], ["Ga", 0.3333, 0.6667, 0.4551], ["Ga", 0.3333, 0.1667, 0.4551], ["Ga", 0.5, 0.5, 0.4551], ["Ga", 0.6667, 0.8333, 0.4551], ["Ga", 0.5, 0.0, 0.4551], ["Ga", 0.6667, 0.3333, 0.4551], ["Ga", 0.8333, 0.6667, 0.4551], ["Ga", 0.8333, 0.1667, 0.4551], ["N", 0.1667, 0.6667, 0.4424], ["N", 0.3333, 1.0, 0.4424], ["N", 0.1667, 0.1667, 0.4424], ["N", 0.3333, 0.5, 0.4424], ["N", 0.5, 0.8333, 0.4424], ["N", 0.5, 0.3333, 0.4424], ["N", 0.6667, 0.6667, 0.4424], ["N", 0.8333, 1.0, 0.4424], ["N", 0.6667, 0.1667, 0.4424], ["N", 0.8333, 0.5, 0.4424], ["N", 0.0, 0.8333, 0.4424], ["N", 1.0, 0.3333, 0.4424], ["Ga", 0.1667, 0.6667, 0.4034], ["Ga", 0.3333, 1.0, 0.4034], ["Ga", 0.1667, 0.1667, 0.4034], ["Ga", 0.3333, 0.5, 0.4034], ["Ga", 0.5, 0.8333, 0.4034], ["Ga", 0.5, 0.3333, 0.4034], ["Ga", 0.6667, 0.6667, 0.4034], ["Ga", 0.8333, 1.0, 0.4034], ["Ga", 0.6667, 0.1667, 0.4034], ["Ga", 0.8333, 0.5, 0.4034], ["Ga", 0.0, 0.8333, 0.4034], ["Ga", 1.0, 0.3333, 0.4034], ["N", 0.0, 0.5, 0.3907], ["N", 0.1667, 0.8333, 0.3907], ["N", 0.0, 0.0, 0.3907], ["N", 0.1667, 0.3333, 0.3907], ["N", 0.3333, 0.6667, 0.3907], ["N", 0.3333, 0.1667, 0.3907], ["N", 0.5, 0.5, 0.3907], ["N", 0.6667, 0.8333, 0.3907], ["N", 0.5, 0.0, 0.3907], ["N", 0.6667, 0.3333, 0.3907], ["N", 0.8333, 0.6667, 0.3907], ["N", 0.8333, 0.1667, 0.3907], ["Ga", 0.0, 0.5, 0.3517], ["Ga", 0.1667, 0.8333, 0.3517], ["Ga", 0.0, 0.0, 0.3517], ["Ga", 0.1667, 0.3333, 0.3517], ["Ga", 0.3333, 0.6667, 0.3517], ["Ga", 0.3333, 0.1667, 0.3517], ["Ga", 0.5, 0.5, 0.3517], ["Ga", 0.6667, 0.8333, 0.3517], ["Ga", 0.5, 0.0, 0.3517], ["Ga", 0.6667, 0.3333, 0.3517], ["Ga", 0.8333, 0.6667, 0.3517], ["Ga", 0.8333, 0.1667, 0.3517], ["N", 0.1667, 0.6667, 0.339], ["N", 0.3333, 1.0, 0.339], ["N", 0.1667, 0.1667, 0.339], ["N", 0.3333, 0.5, 0.339], ["N", 0.5, 0.8333, 0.339], ["N", 0.5, 0.3333, 0.339], ["N", 0.6667, 0.6667, 0.339], ["N", 0.8333, 1.0, 0.339], ["N", 0.6667, 0.1667, 0.339], ["N", 0.8333, 0.5, 0.339], ["N", 0.0, 0.8333, 0.339], ["N", 1.0, 0.3333, 0.339], ["H", 0.3333, 1.0, 0.3187], ["H", 0.1667, 0.1667, 0.3187], ["H", 0.3333, 0.5, 0.3187], ["H", 0.5, 0.8333, 0.3187], ["H", 0.6667, 0.6667, 0.3187], ["H", 0.6667, 0.1667, 0.3187], ["H", 0.8333, 0.5, 0.3187], ["H", 0.0, 0.8333, 0.3187], ["H", 1.0, 0.3333, 0.3187], ["Ga", 0.9946, 0.4928, 0.0003], ["Ga", 0.1681, 0.8401, 0.999], ["Ga", 0.9997, 0.0026, 0.998], ["Ga", 0.1632, 0.3287, 0.0023], ["Ga", 0.3307, 0.6646, 0.0063], ["Ga", 0.3345, 0.1687, 0.9986], ["Ga", 0.494, 0.499, 0.9976], ["Ga", 0.6689, 0.8314, 0.0053], ["Ga", 0.5018, 0.0067, 0.996], ["Ga", 0.6641, 0.335, 0.9987], ["Ga", 0.8412, 0.6641, 0.9985], ["Ga", 0.8284, 0.1662, 0.0008], ["N", 0.1632, 0.6655, 0.0119], ["N", 0.3371, 0.0016, 0.0123], ["N", 0.1654, 0.1641, 0.0131], ["N", 0.3303, 0.4983, 0.0136], ["N", 0.5002, 0.8341, 0.0115], ["N", 0.4985, 0.3376, 0.0126], ["N", 0.6684, 0.6638, 0.0116], ["N", 0.8311, 0.001, 0.0131], ["N", 0.6639, 0.1668, 0.0125], ["N", 0.8341, 0.4976, 0.0133], ["N", 1.0, 0.8359, 0.0125], ["N", 0.9969, 0.3301, 0.0141], ["Ga", 0.1636, 0.6668, 0.0518], ["Ga", 0.3343, 0.001, 0.0507], ["Ga", 0.1669, 0.1652, 0.0514], ["Ga", 0.3335, 0.4979, 0.0525], ["Ga", 0.5007, 0.8363, 0.0522], ["Ga", 0.4997, 0.3333, 0.0508], ["Ga", 0.6672, 0.6639, 0.0513], ["Ga", 0.8355, 0.0022, 0.052], ["Ga", 0.6658, 0.1672, 0.051], ["Ga", 0.8326, 0.4991, 0.0514], ["Ga", 0.9998, 0.8339, 0.0509], ["Ga", 0.9993, 0.3331, 0.0522], ["N", 0.0, 0.5, 0.0644], ["N", 0.1667, 0.8333, 0.0644], ["N", 0.0, 0.0, 0.0644], ["N", 0.1667, 0.3333, 0.0644], ["N", 0.3333, 0.6667, 0.0644], ["N", 0.3333, 0.1667, 0.0644], ["N", 0.5, 0.5, 0.0644], ["N", 0.6667, 0.8333, 0.0644], ["N", 0.5, 0.0, 0.0644], ["N", 0.6667, 0.3333, 0.0644], ["N", 0.8333, 0.6667, 0.0644], ["N", 0.8333, 0.1667, 0.0644], ["Ga", 0.0, 0.5, 0.1034], ["Ga", 0.1667, 0.8333, 0.1034], ["Ga", 0.0, 0.0, 0.1034], ["Ga", 0.1667, 0.3333, 0.1034], ["Ga", 0.3333, 0.6667, 0.1034], ["Ga", 0.3333, 0.1667, 0.1034], ["Ga", 0.5, 0.5, 0.1034], ["Ga", 0.6667, 0.8333, 0.1034], ["Ga", 0.5, 0.0, 0.1034], ["Ga", 0.6667, 0.3333, 0.1034], ["Ga", 0.8333, 0.6667, 0.1034], ["Ga", 0.8333, 0.1667, 0.1034], ["N", 0.1667, 0.6667, 0.1162], ["N", 0.3333, 1.0, 0.1162], ["N", 0.1667, 0.1667, 0.1162], ["N", 0.3333, 0.5, 0.1162], ["N", 0.5, 0.8333, 0.1162], ["N", 0.5, 0.3333, 0.1162], ["N", 0.6667, 0.6667, 0.1162], ["N", 0.8333, 1.0, 0.1162], ["N", 0.6667, 0.1667, 0.1162], ["N", 0.8333, 0.5, 0.1162], ["N", 0.0, 0.8333, 0.1162], ["N", 1.0, 0.3333, 0.1162], ["Ga", 0.1667, 0.6667, 0.1551], ["Ga", 0.3333, 1.0, 0.1551], ["Ga", 0.1667, 0.1667, 0.1551], ["Ga", 0.3333, 0.5, 0.1551], ["Ga", 0.5, 0.8333, 0.1551], ["Ga", 0.5, 0.3333, 0.1551], ["Ga", 0.6667, 0.6667, 0.1551], ["Ga", 0.8333, 1.0, 0.1551], ["Ga", 0.6667, 0.1667, 0.1551], ["Ga", 0.8333, 0.5, 0.1551], ["Ga", 0.0, 0.8333, 0.1551], ["Ga", 1.0, 0.3333, 0.1551], ["N", 0.0, 0.5, 0.1679], ["N", 0.1667, 0.8333, 0.1679], ["N", 0.0, 0.0, 0.1679], ["N", 0.1667, 0.3333, 0.1679], ["N", 0.3333, 0.6667, 0.1679], ["N", 0.3333, 0.1667, 0.1679], ["N", 0.5, 0.5, 0.1679], ["N", 0.6667, 0.8333, 0.1679], ["N", 0.5, 0.0, 0.1679], ["N", 0.6667, 0.3333, 0.1679], ["N", 0.8333, 0.6667, 0.1679], ["N", 0.8333, 0.1667, 0.1679], ["Ga", 0.0, 0.5, 0.2068], ["Ga", 0.1667, 0.8333, 0.2068], ["Ga", 0.0, 0.0, 0.2068], ["Ga", 0.1667, 0.3333, 0.2068], ["Ga", 0.3333, 0.6667, 0.2068], ["Ga", 0.3333, 0.1667, 0.2068], ["Ga", 0.5, 0.5, 0.2068], ["Ga", 0.6667, 0.8333, 0.2068], ["Ga", 0.5, 0.0, 0.2068], ["Ga", 0.6667, 0.3333, 0.2068], ["Ga", 0.8333, 0.6667, 0.2068], ["Ga", 0.8333, 0.1667, 0.2068], ["N", 0.1667, 0.6667, 0.2196], ["N", 0.3333, 1.0, 0.2196], ["N", 0.1667, 0.1667, 0.2196], ["N", 0.3333, 0.5, 0.2196], ["N", 0.5, 0.8333, 0.2196], ["N", 0.5, 0.3333, 0.2196], ["N", 0.6667, 0.6667, 0.2196], ["N", 0.8333, 1.0, 0.2196], ["N", 0.6667, 0.1667, 0.2196], ["N", 0.8333, 0.5, 0.2196], ["N", 0.0, 0.8333, 0.2196], ["N", 1.0, 0.3333, 0.2196], ["H", 0.3333, 1.0, 0.2399], ["H", 0.1667, 0.1667, 0.2399], ["H", 0.3333, 0.5, 0.2399], ["H", 0.5, 0.8333, 0.2399], ["H", 0.6667, 0.6667, 0.2399], ["H", 0.6667, 0.1667, 0.2399], ["H", 0.8333, 0.5, 0.2399], ["H", 0.0, 0.8333, 0.2399], ["H", 1.0, 0.3333, 0.2399], ["Si", 0.6069, 0.9713, 0.8763], ["Si", 0.4464, 0.8084, 0.6632], ["O", 0.0594, 0.4856, 0.7016], ["O", 0.608, 0.8594, 0.6528], ["O", 0.3584, 0.7297, 0.5943], ["O", 0.4267, 0.8084, 0.6949], ["Ca", 0.2428, 0.3529, 0.7343], ["O", 0.4581, 0.4636, 0.9074], ["O", 0.7958, 0.4813, 0.7314], ["O", 0.6628, 0.3437, 0.9634], ["Ca", 0.0854, 0.4428, 0.8885], ["O", 0.862, 0.3491, 0.8714], ["O", 0.0146, 0.6322, 0.6512], ["O", 0.1283, 0.9002, 0.7027], ["O", 0.1416, 0.323, 0.966], ["O", 0.8495, 0.1876, 0.9637], ["O", 0.0417, 0.0712, 0.5958], ["Ca", 0.81, 0.7925, 0.7989], ["Si", 0.0456, 0.9202, 0.8368], ["Ca", 0.8433, 0.4726, 0.6788], ["O", 0.89, 0.8209, 0.6435], ["O", 0.11, 0.6239, 0.8601], ["O", 0.7204, 0.507, 0.5858], ["Si", 0.4844, 0.3607, 0.6784], ["Ca", 0.4744, 0.662, 0.925], ["O", 0.4642, 0.0971, 0.7435], ["O", 0.1096, 0.9054, 0.8086], ["Ca", 0.3974, 0.5418, 0.7901], ["O", 0.677, 0.2733, 0.7789], ["Ca", 0.8864, 0.5617, 0.8595], ["O", 0.9116, 0.515, 0.7836], ["Ca", 0.2468, 0.2368, 0.8518], ["O", 0.0726, 0.2592, 0.7005], ["O", 0.9769, 0.9437, 0.8989], ["Ca", 0.366, 0.9473, 0.6076], ["Ca", 0.7174, 0.7469, 0.6729], ["O", 0.3531, 0.6477, 0.6519], ["O", 0.8886, 0.295, 0.8089], ["O", 0.7623, 0.0088, 0.886], ["Si", 0.8804, 0.584, 0.7566], ["Ca", 0.4957, 0.6669, 0.6162], ["Si", 0.5526, 0.424, 0.8888], ["Si", 0.0027, 0.3173, 0.9536], ["O", 0.4004, 0.3338, 0.65], ["Si", 0.4616, 0.9683, 0.7601], ["O", 0.4006, 0.9169, 0.6495], ["Ca", 0.9387, 0.8669, 0.7352], ["O", 0.6361, 0.508, 0.6779], ["Ca", 0.8548, 0.0245, 0.9274], ["Ca", 0.8285, 0.1258, 0.7734], ["Ca", 0.1232, 0.1053, 0.79], ["O", 0.7162, 0.7706, 0.9252], ["O", 0.616, 0.9841, 0.7563], ["Ca", 0.2856, 0.7841, 0.8825], ["O", 0.149, 0.85, 0.9085], ["O", 0.1637, 0.9681, 0.8612], ["Ca", 0.1032, 0.6575, 0.9388], ["O", 0.4726, 0.3223, 0.8635], ["Ca", 0.6564, 0.5182, 0.9421], ["O", 0.5185, 0.0117, 0.9602], ["Ca", 0.1846, 0.7276, 0.715], ["Ca", 0.7592, 0.7955, 0.8804], ["Ca", 0.8989, 0.3196, 0.6219], ["Ca", 0.1061, 0.4883, 0.8273], ["Ca", 0.2893, 0.2986, 0.9363], ["O", 0.9682, 0.0006, 0.963], ["O", 0.2867, 0.651, 0.8052], ["Ca", 0.4899, 0.8264, 0.8227], ["O", 0.5045, 0.8034, 0.8719], ["Ca", 0.3378, 0.013, 0.9382], ["O", 0.6318, 0.0437, 0.8465], ["Ca", 0.6329, 0.2383, 0.8649], ["Ca", 0.6145, 0.1323, 0.6671], ["Ca", 0.1702, 0.6071, 0.6239], ["Ca", 0.3103, 0.1075, 0.7164], ["Ca", 0.5313, 0.7809, 0.7313], ["O", 0.0085, 0.4626, 0.9635], ["O", 0.1713, 0.8406, 0.9632], ["O", 0.1266, 0.3426, 0.8545], ["O", 0.5888, 0.6906, 0.8131], ["Ca", 0.8387, 0.9673, 0.6192], ["O", 0.6252, 0.3544, 0.9066], ["O", 0.385, 0.372, 0.7012], ["O", 0.7831, 0.6509, 0.7647], ["O", 0.7149, 0.3188, 0.6416], ["Ca", 0.093, 0.858, 0.6603], ["O", 0.4724, 0.521, 0.9625], ["Ca", 0.44, 0.1998, 0.7832], ["O", 0.4181, 0.9753, 0.791], ["O", 0.3632, 0.3265, 0.8093], ["Si", 0.1341, 0.9753, 0.8937], ["O", 0.8996, 0.779, 0.8433], ["O", 0.8151, 0.2543, 0.6932], ["O", 0.432, 0.458, 0.5955], ["O", 0.331, 0.1713, 0.9631], ["O", 0.2561, 0.635, 0.9153], ["O", 0.7349, 0.4156, 0.8248], ["O", 0.8604, 0.6451, 0.9633], ["O", 0.1236, 0.373, 0.6319], ["Ca", 0.6958, 0.2452, 0.734], ["Si", 0.7979, 0.369, 0.7999], ["Ca", 0.6709, 0.2065, 0.9345], ["O", 0.1423, 0.8161, 0.5984], ["Ca", 0.9598, 0.8338, 0.9403], ["O", 0.3871, 0.1623, 0.5963], ["O", 0.9996, 0.2862, 0.9225], ["O", 0.0225, 0.0552, 0.8331], ["O", 0.6794, 0.5629, 0.8739], ["O", 0.2497, 0.1247, 0.9051], ["Ca", 0.1937, 0.7729, 0.7859], ["Ca", 0.5622, 0.3589, 0.6179], ["Ca", 0.5752, 0.4892, 0.831], ["O", 0.3431, 0.8168, 0.7487], ["Si", 0.9685, 0.3168, 0.709], ["O", 0.986, 0.5032, 0.5948], ["O", 0.9149, 0.9826, 0.772], ["O", 0.0338, 0.712, 0.7489], ["O", 0.5359, 0.0377, 0.8958], ["O", 0.7945, 0.132, 0.5969], ["Ca", 0.893, 0.178, 0.8511], ["O", 0.6896, 0.7989, 0.5936], ["O", 0.2583, 0.1825, 0.7541], ["Ca", 0.2245, 0.4259, 0.6718], ["O", 0.7248, 0.7692, 0.7156], ["Ca", 0.9142, 0.6608, 0.6154], ["Ca", 0.2339, 0.2634, 0.6154], ["Ca", 0.617, 0.5469, 0.7288], ["O", 0.5079, 0.2318, 0.688], ["O", 0.4332, 0.557, 0.7469], ["O", 0.9249, 0.2794, 0.7404]]}, "definitions": "The barrier for holes is the channel's valence edge less the insulator's, and that for electrons is the insulator's conduction edge less the channel's. By our own rule, the glass's valence edge passes over one filled level for every 20 anions, which in oxides usually puts it 0.2 to 0.7 eV under the highest, and with nitrogen can put it further. Its conduction edge passes over up to as many empty levels that are spread over fewer than ten atoms.", "run_times": ["r²SCAN and HSE06 on the channel's crystal (4 atoms): 11 s on 16 vCPUs (Intel Xeon).", "melt, quench and vibrations of the glass with PET-MAD, 6 runs (110 atoms): 2,308 to 2,383 s each on 4 vCPUs (AMD EPYC).", "r²SCAN relaxation of the glass in the DFT code, 6 runs (110 atoms): 135 to 1,179 s each on 16 vCPUs (AMD EPYC, Intel Xeon).", "levels of the glass in the DFT code, once with HSE06 and twice with dielectric-dependent PBE0, 6 runs (110 atoms): 240 to 661 s each on 16 vCPUs (AMD EPYC).", "melt and quench of the insulator on the channel with PET-MAD, 10 runs (298 atoms): 1,369 to 2,965 s each on 16 vCPUs (AMD EPYC).", "r²SCAN relaxation of the stack in the DFT code, 10 runs (388 atoms): 345 to 1,219 s each on 16 vCPUs (Intel Xeon)."]}